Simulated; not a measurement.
{"formula": "Li3MnBr6", "space_group": "P2_1/c", "property": "relaxed structure and formation energy", "method": {"name": "r²SCAN+U+rVV10 (U = 1.7 eV on Mn)", "program": "dft", "known_error": "On oxides and halides with a U in our tests, it missed measured formation enthalpies by 0.03 eV per atom and volumes by 2% on average. Its competing phases and elements may have used any of our builds. Put on one zero, their energies agreed within 0.13 meV per atom in nine of ten, but about one magnetic run in fifty ended in another state."}, "notes": ["A learned potential took the relaxation's first steps, and DFT finished it. No distortion of lower symmetry was looked for, except any that an order of spins or orbitals brings, so the crystal may be unstable against one.", "The hull is built from a list of measured and predicted phases of these elements, in the same method. Most of those were relaxed by a learned potential and then loosely by DFT, which in a few left the potential's cell as it was.", "The energies of the metals with a U, and of O₂, F₂ and Cl₂, each have a shift that is fitted to measured formation enthalpies.", "A label such as Li1 counts that element's sites, in the structure's order.", "The formation energy is relative to bcc Li, Mn's fitted energy and solid Br₂.", "Our list of phases has no other structure of this formula, so none was compared.", "In our tests on five chlorides and bromides, the gap in r²SCAN with a U was up to 1.5 eV too narrow.", "r²SCAN+U+rVV10 can choose the wrong magnetic order, or give one to a crystal that really has none."], "caution": "Some of these results are doubtful; see the notes after them.", "structure": {"cell": {"a": 6.5, "b": 7.207, "c": 11.665, "beta": 118.95}, "sites": [["Li", "2a", 0, 0, 0], ["Li", "4e", 0.1461, 0.1193, 0.6722], ["Mn", "2d", 0.5, 0, 0.5], ["Br", "4e", 0.1088, 0.0502, 0.2491], ["Br", "4e", 0.2468, 0.6758, 0.0692], ["Br", "4e", 0.4023, 0.2081, 0.0736]], "relaxed_in": "r²SCAN+U+rVV10 (U = 1.7 eV on Mn)", "before_relaxation": {"source": "a calculated one from the Alexandria database", "space_group": "P2_1/c", "cell": {"a": 6.599, "b": 7.496, "c": 11.665, "beta": 117.29}, "sites": [["Li", "2a", 0, 0, 0], ["Li", "4e", 0.1234, 0.1223, 0.6643], ["Mn", "2d", 0.5, 0, 0.5], ["Br", "4e", 0.1105, 0.0505, 0.2454], ["Br", "4e", 0.249, 0.6686, 0.0671], ["Br", "4e", 0.3975, 0.2246, 0.0716]]}}, "values": {"formation_energy_eV_per_atom": -1.343, "energy_above_hull_meV_per_atom": 77, "band_gap_eV": 0.65, "gap_is_direct": false, "least_direct_gap_eV": 0.68, "density_g_per_cm3": 3.86, "volume_Å3_per_atom": 23.91, "magnetic_order": "ferromagnetic", "kind_of_order_is_decided_in_this_method": false, "net_moment_μB_per_formula_unit": 4.0, "dimensions_of_bonding": 3, "is_polar": false, "nearest_neighbours_Å": {"Mn–Br": 2.47, "Li–Br": 2.56}, "neighbours": {"Li1": "6 Br (2 at 2.66, 2 at 2.73 and 2 at 2.77 Å) [LiBr₆ octahedron, angles 83 to 97°]", "Li2": "5 Br at 2.56 to 2.77 Å [LiBr₅ square pyramid]", "Mn": "6 Br (2 at 2.47, 2 at 2.50 and 2 at 2.82 Å) [MnBr₆ octahedron, uneven bonds]", "Br1": "3 Li (1 at 2.56, 1 at 2.60 and 1 at 2.66 Å) and 1 Mn at 2.82 Å", "Br2": "1 Mn at 2.50 Å and 3 Li (1 at 2.67, 1 at 2.73 and 1 at 2.77 Å)", "Br3": "1 Mn at 2.47 Å and 2 Li at 2.74 and 2.77 Å"}, "shortest_distances_of_other_pairs_Å": {"Li–Li": 3.26, "Li–Mn": 3.77}, "lowest_mixture_of_other_formulas": [{"formula": "Li2MnBr4", "space_group": "Cmmm", "share_of_atoms": 0.7, "formation_energy_eV_per_atom": -1.532, "structure_is_from": "the Materials Project"}, {"formula": "LiBr", "space_group": "Fm-3m", "share_of_atoms": 0.2, "formation_energy_eV_per_atom": -1.736, "structure_is_from": "the Materials Project"}, {"formula": "Br2", "share_of_atoms": 0.1}], "energy_above_that_mixture_meV_per_atom": 77}, "notes_on_the_results": {"notes": ["Through its 6 Br, Li1 shares faces with 2 Li, and corners with 4 Li (Li–Br–Li 117 to 125°) and 6 Mn. Through its 5 Br, Li2 shares a face with 1 Li, edges with 1 Li and 2 Mn, and corners with 4 Li (Li–Br–Li 117 to 138°) and 1 Mn. Through its 6 Br, Mn shares edges with 4 Li, and corners with 8 Li.", "The magnetic order is undecided, since the lowest states are too close to rank with confidence.", "Occupations of the d shells' natural orbitals, out of 1 for each spin, with U = 1.7 eV on Mn: Mn, majority 1.00 × 3, 0.99, 0.73 and minority 0.23, 0.13, 0.05 × 2, 0.04.", "The electrons with a U may settle in several states, and this is the lowest that a search found in this cell.", "The band gap is indirect, from a point near k = (0.33, 0, −0.33) to the zone-boundary point k = (0.5, 0, 0). Both edges of the gap belong to the majority spin. The least direct gap within one spin lies at a point near k = (0.26, 0.4, −0.29). Here k is in the reciprocal axes of the conventional cell."]}, "run_times": {"relaxation_and_ground_state": ["The learned potential PET-OMat, first guess at the structure, which DFT may not use (20 atoms): 10 s on 4 vCPUs (AMD EPYC).", "r²SCAN+U+rVV10 single point, 17 runs (spin-polarised): from 7 s (20 atoms, 24 k-points) to 65 s (40 atoms, 50 k-points) on 16 vCPUs, summing to 6.8 min.", "r²SCAN+U+rVV10 single point, 2 runs (20 atoms, 12 k-points, spin-polarised, light settings): 18 to 22 s each on 4 vCPUs (Intel Xeon).", "r²SCAN+U+rVV10 search for the lowest filling of the orbitals, 2 runs (20 atoms, 6 k-points, spin-polarised, light settings): 41 to 96 s each on 4 vCPUs (Intel Xeon).", "r²SCAN+U+rVV10 relaxation (20 atoms, 40 k-points, spin-polarised, 6 steps): 29 s on 16 vCPUs (Intel Xeon).", "r²SCAN+U+rVV10 single point with band energies, 3 runs (20 atoms, 100 k-points, spin-polarised): from 26 s (bands at 27 k-points) to 74 s (bands at 116 k-points) on 16 vCPUs (Intel Xeon), summing to 2.3 min.", "Together these used 2.8 vCPU-hours."]}}